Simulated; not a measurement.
{"formula": "Zn2TeSe", "space_group": "Cm", "property": "point defect", "of": {"defect": "Al on Zn's site", "site": ["Zn", "2a", 0, 0, 0]}, "method": {"name": "r²SCAN+rVV10 supercell at one k-point, searched from several starting structures in PBEsol, corrected for its size, and set against HSE06's band edges", "program": "VASP 6.6.1, with our DFT code for the band edges and the permittivity, and pydefect 0.10.1 for the correction", "known_error": "Twenty donors' levels were 0.15 eV from measured ones on average, but the seven deeper than 0.1 eV were 0.4 off and the worst 1.4; formation energies were 0.5 eV off for Schottky and Frenkel pairs, nearly all in halides, and a like calculation of neutral oxygen vacancies was 0.8 eV off."}, "notes": ["Charges from +1 to −1 were calculated, in a supercell of 48 atoms whose images lie 11.0 Å apart. There, at one mean-value k-point, away from Γ, VASP relaxed 15 defect structures with PBEsol, and then, with r²SCAN+rVV10, the best at each charge that the defect held. A relaxation stops, often at its first step in the second functional, once it is predicted to gain under 4 meV more in the first or 8 meV in the second, and that gain is counted. One that runs out of steps may have up to 50 meV left. The size correction (after Kumagai and Oba) uses a static permittivity of 9.9 to 10.1 by axis. Of three sites it is on the one that is lowest at a charge of +1, by 0.01 and 0.05 eV in PBEsol. Its other charges were started only there, and on another site its levels may differ. Of the four sites that Zn has, only three were calculated.", "Only the nearest neighbours are listed, so longer bonds may be left out.", "The remaining notes are on the crystal's structure and ground state.", "The gap in r²SCAN+rVV10 is typically 20 to 30% too narrow, by our tests.", "With spin–orbit coupling a gap in r²SCAN+rVV10 is usually too narrow, so it needn't be nearer the real one than the gap without."], "caution": "Some of these results are doubtful; see the notes after them.", "structure": {"cell": {"a": 13.736, "b": 4.154, "c": 7.17, "beta": 100.22}, "sites": [["Zn", "2a", 0, 0, 0], ["Zn", "2a", 0.2363, 0, 0.7482], ["Zn", "2a", 0.4827, 0, 0.4668], ["Zn", "2a", 0.7463, 0, 0.2215], ["Te", "2a", 0.4301, 0, 0.8009], ["Te", "2a", 0.6761, 0, 0.54], ["Se", "2a", 0.1819, 0, 0.0543], ["Se", "2a", 0.9276, 0, 0.2906]], "relaxed_in": "r²SCAN+rVV10", "starting_structure": "a calculated one from the Alexandria database"}, "values": {"host_band_gap_eV": 2.1, "stable_charges": [1, 0], "transition_levels": [{"charges": "+1/0", "above_valence_band_eV": 2.08, "below_conduction_band_eV": 0.02, "kind": "shallow donor"}], "formation_energy_with_fermi_level_at_valence_band_top_eV": {"+1": -0.87, "0": 1.22, "-1": 4.01}, "formation_energy_with_fermi_level_in_mid_gap_eV": 0.18, "growth_for_these_energies": {"favours_the_defect": "most", "chemical_potentials_from_elements_at_0_K_eV": {"Al": -0.1, "Zn": 0.0}, "in_equilibrium_with": ["the phases into which the crystal would decompose, in its place", "elemental Zn", "solid ZnSe from the Materials Project", "solid ZnAl₂Se₄ from the Materials Project"]}}, "ground_state": {"method": "r²SCAN+rVV10", "program": "our DFT code", "energy_above_hull_meV_per_atom": 18, "magnetic_order": "none"}, "notes_on_the_results": {"notes": ["Aligned by the mean electrostatic potential, HSE06's valence-band top lies 0.27 eV below r²SCAN+rVV10's, and its conduction-band bottom 0.24 eV above r²SCAN+rVV10's, whose gap is 1.59 eV with the supercell's settings. These values leave out spin–orbit coupling, which narrows the ground state's gap by 0.17 eV. Unless it is said below, a deep level stays put while those edges move, so its depth changes by that edge's shift.", "The level (+1/0) is shallow: no deeper state of its electron was found by a search that began in PBEsol, and a hydrogen-like model with a calculated band mass of 0.13 free-electron masses binds it by roughly 0.018 eV. No negative state was found to be stable in the gap (though the crossing (+1/−1) lies only 0.34 eV inside the conduction band).", "At a charge of +1, it has 2 Se at 2.42 Å and 2 Te at 2.60 Å, where Zn had 2 Se at 2.46 Å and 2 Te at 2.60 Å.", "At a charge of −1 it or the atoms near it can rearrange, but the best such structure that was found misses being stable by 0.69 eV where it comes nearest: it has 1 Zn at 2.49 Å, 1 Se at 2.50 Å and 2 Te at 2.65 Å, where Zn had 2 Se at 2.46 Å and 2 Te at 2.60 Å (of which 1 Se is now 3.82 Å away), and lies 1.5 Å off the site.", "These energies put the crystal 18 meV per atom above its competing phases of other formulas, which is within the functional's error, so it is taken as level with them, which narrows the chemical potentials' range or fixes them.", "With the Fermi level less than 0.87 eV above the valence-band top its energy is below zero, so it would form until it had pushed the Fermi level back.", "Another form of this crystal is 4 meV per atom lower, so this one may be unstable to a distortion that this supercell can't hold."]}, "run_times": {"this_property": ["Our DFT code, r²SCAN single point, 2 runs (8 atoms): 9 s (60 k-points) and 20 s (192 k-points) on 4 vCPUs (AMD EPYC).", "Our DFT code, r²SCAN single point with band energies, 4 runs (8 atoms): from 11 s (60 k-points, bands at 15 k-points) to 27 s (60 k-points, bands at 108 k-points) on 4 vCPUs (AMD EPYC), summing to 63 s.", "Our DFT code, HSE06 single point with band energies (8 atoms, 64 k-points, bands at 1 k-point): 72 s on 16 vCPUs (AMD EPYC).", "Our DFT code, r²SCAN DFPT Γ-point phonons, permittivity and Born charges with their ground state (8 atoms, 80 k-points, 480-point k-mesh for the density and further k-points of its own for the field's response): 2.2 min on 16 vCPUs (AMD EPYC).", "pydefect, finite-size charge corrections, 17 runs: 2 to 3 s each on 4 vCPUs, summing to 37 s.", "Its runs, timed or not, include those on the perfect crystal, and any on an element, but not those behind its hull of competing phases."]}}